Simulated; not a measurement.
{"formula": "Ni4Cu9Al11", "space_group": "Cmmm", "property": "orbital make-up of the electronic states", "method": {"name": "r²SCAN, with Löwdin's projections of the states", "program": "our DFT code", "known_error": "In our tests on 61 crystals, our DFT code and VASP agreed within 0.05 eV on a centre and 1 point on a share nine times in ten, but another choice of orbitals often changes a share by 10 to 60% of itself, and typically moves a centre by 0.1 eV, or by 0.3 for an early metal's d and 0.7 for a metal's p."}, "notes": ["Our DFT code projects the states on free atoms' orbitals, made orthogonal by Löwdin's method, and our own script averages over energy, so counts and shares are approximate.", "A shell's centre is the mean energy of the middle 80% of its filled states, over all its element's atoms, and its marks are the means around their 10% and 90% points. Its count includes its share of the bonds, so a formally empty shell has one too.", "Energies are from the Fermi level, and states are counted down to −12 eV, or −17 for Al 3p. A shell may have gaps between its marks, so its centre is a mean and needn't be a level. Weight in a distant band can pull a mark far out, and the centre too.", "Densities of states are of both spins, and are converged to about 5%, except beside narrow peaks and in dips. Those at the Fermi level are averaged over about 0.1 eV, so beside a steep edge they take in its tail.", "The rest of the states lies in shells that aren't named, such as most elements' outer s, or in no orbital, as between the atoms. Most metals' empty p shells aren't projected on, so their neighbours' counts and shares take in part of that weight."], "values": {"filled_shells": {"Ni 3d": {"electrons_per_atom": 9.0, "centre_eV": -2.47, "lower_mark_eV": -4.2, "upper_mark_eV": -1.3}, "Cu 3d": {"electrons_per_atom": 9.7, "centre_eV": -3.89, "lower_mark_eV": -5.1, "upper_mark_eV": -2.5}, "Al 3p": {"electrons_per_atom": 2.5, "centre_eV": -4.39, "lower_mark_eV": -8.4, "upper_mark_eV": -0.9}}, "states_at_the_fermi_level_per_eV_per_atom": 0.22, "mean_states_per_eV_per_atom_in_ranges_from_the_fermi_level": {"−1.5 to 0 eV": 0.35, "−0.3 to 0 eV": 0.25, "0 to 0.3 eV": 0.22, "0 to 1.5 eV": 0.24}, "shares_at_the_fermi_level_percent": {"Al 3p": 44, "Ni 3d": 18, "Cu 3d": 11, "the rest": 27}, "states_at_the_fermi_level_per_eV_per_atom_of_its_element": {"Ni 3d": 0.24, "Cu 3d": 0.066, "Al 3p": 0.21}}, "structure": {"cell": {"a": 12.115, "b": 18.081, "c": 2.776}, "sites": [["Ni", "8p", 0.1507, 0.0987, 0], ["Cu", "2a", 0, 0, 0], ["Cu", "8p", 0.1066, 0.2406, 0], ["Cu", "8p", 0.1358, 0.4254, 0], ["Al", "2c", 0.5, 0, 0.5], ["Al", "4h", 0.2119, 0, 0.5], ["Al", "4j", 0, 0.136, 0.5], ["Al", "4j", 0, 0.3379, 0.5], ["Al", "8q", 0.238, 0.3256, 0.5]], "relaxed_in": "r²SCAN", "starting_structure": "a calculated one from the Alexandria database"}, "ground_state": {"method": "r²SCAN", "program": "our DFT code", "energy_above_hull_meV_per_atom": 88, "magnetic_order": "none"}, "notes_on_the_results": {"notes": ["Within 1.5 eV of the Fermi level the density of states, per eV and atom and averaged over about 0.1 eV, is highest (0.50) at the lower end of that range. Within 1.5 eV of the Fermi level it is lowest (0.18) at +0.40 eV."]}, "run_times": {"this_property": ["Our DFT code, r²SCAN single point with density of states (24 atoms, 208 k-points, 1,176-point k-mesh for the density of states): 2.0 min on 16 vCPUs (Intel Xeon)."]}}